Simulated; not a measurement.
{"formula": "CaGa2SnO6", "space_group": "R-3", "property": "elastic stiffness", "method": {"name": "r²SCAN, from the stresses under strains of about 1% with the atoms relaxed, at 0 K", "program": "dft", "known_error": "In our tests of r²SCAN on semiconductors and insulators without moments, the bulk modulus was typically 6% from the measured one (167 crystals), and the shear modulus 4%, mostly too high (57)."}, "notes": ["The constants are the independent ones, in Voigt's notation, with x along a and y in the plane of a and b.", "The first three moduli are a polycrystal's, as Hill's means of Reuss's and Voigt's bounds, and they give the sound speeds and the Debye temperature. The hydrostatic bulk modulus is a single crystal's, in the limit of zero pressure. The minimum conductivity is Cahill's estimate of what vibrations alone would carry in the same solid fully disordered, at high temperature, and isn't the crystal's.", "An elastically stable crystal can still have unstable vibrations.", "The values leave out spin–orbit coupling.", "The remaining notes are on the crystal's structure and ground state.", "The gap in r²SCAN is typically 20 to 30% too narrow, by our tests."], "values": {"bulk_modulus_GPa": 120, "shear_modulus_GPa": 62.4, "young_modulus_GPa": 160, "poisson_ratio": 0.28, "elastically_stable": true, "elastic_constants_GPa": {"C11": 298, "C12": 110, "C13": 50.1, "C33": 151, "C44": 38.2, "C14": -0.6, "C15": -12.9}, "density_g_per_cm3": 5.06, "hydrostatic_bulk_modulus_GPa": 111, "bulk_modulus_bounds_GPa": [111, 130], "shear_modulus_bounds_GPa": [54.9, 69.9], "universal_anisotropy_index": 1.5, "bulk_over_shear_modulus": 1.93, "young_moduli_along_x_y_z_GPa": [243, 243, 139], "linear_compressibilities_along_x_y_z_per_TPa": [1.79, 1.79, 5.43], "longitudinal_sound_speed_km_per_s": 6.34, "transverse_sound_speed_km_per_s": 3.51, "mean_sound_speed_km_per_s": 3.91, "debye_temperature_K": 496, "minimum_lattice_thermal_conductivity_W_per_m_K": 1.3}, "structure": {"cell": {"a": 5.201, "c": 16.561}, "sites": [["Ca", "3a", 0, 0, 0], ["Ga", "6c", 0, 0, 0.1823], ["Sn", "3b", 0, 0, 0.5], ["O", "18f", 0.0028, 0.3192, 0.8967]], "relaxed_in": "r²SCAN", "starting_structure": "a calculated one from the Open Quantum Materials Database"}, "ground_state": {"method": "r²SCAN", "program": "dft", "energy_above_hull_meV_per_atom": 53, "magnetic_order": "none"}, "run_times": {"this_property": ["r²SCAN relaxation in a fixed cell for the elastic constants, 5 runs (10 atoms, 196 k-points): from 7 s (1 step) to 24 s (4 steps) on 16 vCPUs, summing to 74 s."]}}